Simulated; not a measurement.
{"formula": "Ag4(SO4)Te", "space_group": "P2_13", "property": "surface energy and band edges", "of": {"face": "(1 1 1)", "terminations": ["O, with Ag at 0.71 Å beneath it as cut", "3 Ag, with 3 O at 0.17 Å beneath it as cut"]}, "method": {"name": "r²SCAN on a slab", "program": "dft"}, "notes": ["The slab's two sides differ, so its energy and stress are their means, and any pair of numbers is in the order of the terminations.", "The slab is bare and stoichiometric. A learned potential (PET-OMat) chose its cut and starting positions, from which r²SCAN relaxed it, with its middle held.", "The values leave out spin–orbit coupling.", "The remaining notes are on the crystal's structure and ground state.", "r²SCAN puts Cu's and Ag's filled d levels too high, so such a compound's gap is typically 0.8 to 1.5 eV too narrow, and can close."], "caution": "Some of these results are doubtful; see the notes after them.", "structure": {"cell": {"a": 8.741}, "sites": [["Ag", "4a", -0.0093, -0.0093, -0.0093], ["Ag", "12b", 0.0256, 0.0976, 0.2919], ["Te", "4a", 0.6791, 0.6791, 0.6791], ["S", "4a", 0.3737, 0.3737, 0.3737], ["O", "4a", 0.2769, 0.2769, 0.2769], ["O", "12b", 0.0395, 0.5127, 0.7799]], "relaxed_in": "r²SCAN", "starting_structure": "a calculated one from the Materials Project", "slab": {"atoms": 160, "thickness_A": 20.2, "surface_cell": {"a": 12.36, "b": 12.36, "gamma": 60.0}}}, "values": {"mean_surface_energy_J_per_m2": null, "ionisation_energy_eV": null, "electron_affinity_eV": null}, "ground_state": {"method": "r²SCAN", "program": "dft", "energy_above_hull_meV_per_atom": 0, "magnetic_order": "none"}, "notes_on_the_results": {"notes": ["More than 3.5 Å below the face, neighbouring atoms move 0.5 Å against each other as the slab relaxes, so it may no longer be a piece of this crystal. So its figures are unreliable, and none is given as a value.", "The cut breaks 9.1 Ag–Ag (2.81 to 2.95 Å), 9.1 Ag–O (2.39 to 2.70 Å) and 4.5 Ag–Te (2.78 to 2.83 Å) bonds per nm², for the two new faces together.", "The remaining notes are on the crystal's structure and ground state.", "The crystal's relaxation moved far from the starting structure."], "on_the_method": {"known_error": "None applies, since it gives no value."}}, "run_times": {"this_property": ["The learned potential PET-OMat, first guess at the structure, which DFT may not use (40 atoms): 12 s on 4 vCPUs (AMD EPYC).", "The learned potential PET-OMat, screening and relaxations of candidate slabs, 4 runs: from 4.0 min (at most 128 atoms, 1 face) to 8.8 min (at most 128 atoms, 6 faces) on 16 vCPUs, summing to 22 min.", "r²SCAN relaxation in a fixed cell (80 atoms, 4 k-points, cell with vacuum, 11 steps): 7 s on one H100 GPU.", "r²SCAN relaxation in a fixed cell, 8 runs (cell with vacuum): from 65 s (80 atoms, 4 k-points, 9 steps) to 5.8 min (120 atoms, 6 k-points, 9 steps) on 16 vCPUs (AMD EPYC), summing to 23 min.", "r²SCAN single point, 13 runs: from 42 s (80 atoms, 9 k-points, cell with vacuum) to 5.2 min (160 atoms, 25 k-points, cell with vacuum) on 16 vCPUs (AMD EPYC), summing to 27 min.", "r²SCAN single point, 4 runs (40 atoms): from 27 s (3×3×3 k-mesh) to 85 s (72 k-points) on 4 vCPUs, summing to 3.5 min.", "r²SCAN single point, 2 runs: 5 s (80 atoms, 9 k-points, cell with vacuum) and 10 s (40 atoms, 325 k-points) on one H100 GPU.", "r²SCAN single point with band energies, 4 runs (cell with vacuum): from 5.0 min (120 atoms, 9 k-points, bands at 16 k-points) to 7.1 min (120 atoms, 12 k-points, bands at 14 k-points) on 16 vCPUs (AMD EPYC), summing to 25 min.", "r²SCAN single point with band energies (40 atoms, 3×3×3 k-mesh, bands at 1 k-point): 30 s on 4 vCPUs (AMD EPYC).", "HSE06 single point with band energies (40 atoms, 3×3×3 k-mesh, bands at 1 k-point): 77 s on 32 vCPUs (AMD EPYC).", "HSE06 single point (80 atoms, 4 k-points, cell with vacuum): 39 min on 32 vCPUs (AMD EPYC).", "Together these used 48 vCPU-hours and 21 s of an H100.", "These runs were for 6 cuts of its faces together."]}}